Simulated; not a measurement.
{"formula": "Ca2V2O7", "space_group": "P-1", "property": "electric field gradients and quadrupole couplings", "method": {"name": "r²SCAN", "program": "dft", "known_error": "In our tests on 74 crystals, 83 quadrupole couplings of various elements lay typically 10% from the measured ones, and within 25% four times in five, though small ones can be far off."}, "notes": ["The gradients are for atoms at rest. Vzz is the tensor's principal value of largest size. A coupling is the size of eQVzz/h, for the isotope's tabulated quadrupole moment Q (Stone, IAEA, INDC(NDS)-0833, 2021). A site's number counts its element's sites in the structure's order.", "The remaining notes are on the crystal's structure and ground state.", "In our tests on thirteen oxides of pentavalent V, the gap in r²SCAN was from 13% narrower than the measured one to 30% wider, and more often wider."], "caution": "Some of these results are doubtful; see the notes after them.", "structure": {"cell": {"a": 6.661, "b": 6.942, "c": 7.023, "alpha": 85.83, "beta": 63.81, "gamma": 82.68}, "sites": [["Ca", "2i", 0.236, 0.448, 0.2374], ["Ca", "2i", 0.244, 0.841, 0.8293], ["V", "2i", 0.2246, 0.9492, 0.3447], ["V", "2i", 0.3021, 0.3335, 0.7337], ["O", "2i", 0.0384, 0.9045, 0.63], ["O", "2i", 0.1402, 0.1809, 0.9214], ["O", "2i", 0.1555, 0.4465, 0.6036], ["O", "2i", 0.2547, 0.7861, 0.1711], ["O", "2i", 0.3643, 0.5061, 0.8603], ["O", "2i", 0.3886, 0.1294, 0.2379], ["O", "2i", 0.4524, 0.8, 0.4364]], "relaxed_in": "r²SCAN", "starting_structure": "a calculated one from the Materials Project"}, "values": {"sites": {"Ca1": {"Vzz_1e21_V_per_m2": 3.21, "asymmetry": 0.39, "isotope": "43Ca", "quadrupole_coupling_size_MHz": 3.16, "highest_NQR_line_MHz": 0.667}, "Ca2": {"Vzz_1e21_V_per_m2": -2.57, "asymmetry": 0.61, "isotope": "43Ca", "quadrupole_coupling_size_MHz": 2.53, "highest_NQR_line_MHz": 0.522}, "V1": {"Vzz_1e21_V_per_m2": 5.93, "asymmetry": 0.32, "Vzz_axis": "at 85° to its shortest bond (to O)", "isotope": "51V", "quadrupole_coupling_size_MHz": 7.45, "highest_NQR_line_MHz": 1.58}, "V2": {"Vzz_1e21_V_per_m2": 1.44, "asymmetry": 0.6, "Vzz_axis": "at 59° to its shortest bond (to O)", "isotope": "51V", "quadrupole_coupling_size_MHz": 1.81, "highest_NQR_line_MHz": 0.372}, "O1": {"Vzz_1e21_V_per_m2": -3.06, "asymmetry": 0.32, "isotope": "17O", "quadrupole_coupling_size_MHz": 1.9, "highest_NQR_line_MHz": 0.558}, "O2": {"Vzz_1e21_V_per_m2": -1.94, "asymmetry": 0.49, "isotope": "17O", "quadrupole_coupling_size_MHz": 1.2, "highest_NQR_line_MHz": 0.346}, "O3": {"Vzz_1e21_V_per_m2": -1.93, "asymmetry": 0.88, "isotope": "17O", "quadrupole_coupling_size_MHz": 1.19, "highest_NQR_line_MHz": 0.321}, "O4": {"Vzz_1e21_V_per_m2": -3.08, "asymmetry": 0.27, "isotope": "17O", "quadrupole_coupling_size_MHz": 1.91, "highest_NQR_line_MHz": 0.565}, "O5": {"Vzz_1e21_V_per_m2": 2.2, "asymmetry": 0.67, "isotope": "17O", "quadrupole_coupling_size_MHz": 1.36, "highest_NQR_line_MHz": 0.38}, "O6": {"Vzz_1e21_V_per_m2": -2.9, "asymmetry": 0.29, "isotope": "17O", "quadrupole_coupling_size_MHz": 1.79, "highest_NQR_line_MHz": 0.529}, "O7": {"Vzz_1e21_V_per_m2": 3.79, "asymmetry": 0.34, "isotope": "17O", "quadrupole_coupling_size_MHz": 2.35, "highest_NQR_line_MHz": 0.688}}}, "ground_state": {"method": "r²SCAN", "program": "dft", "energy_above_hull_meV_per_atom": 0, "magnetic_order": "none"}, "notes_on_the_results": {"notes": ["By Löwdin's projections, V1's d orbitals hold 3.21 electrons, and dxy + dx²−y² − (dxz + dyz)/2 − dz² is +0.22, with z along the axis of Vzz; V2's d orbitals hold 3.27 electrons, and dxy + dx²−y² − (dxz + dyz)/2 − dz² is +0.05, with z along the axis of Vzz. These counts move charge from anions to cations, so they compare only between sites with like neighbours, and to about 0.03 electron. A positive imbalance makes Vzz more positive, but uneven p orbitals, which aren't counted, often outweigh it.", "Where the asymmetry is near 1, Vzz's sign and axis say little."]}, "run_times": {"this_property": ["r²SCAN single point with electric field gradients (22 atoms, 150 k-points): 19 s on 16 vCPUs (Intel Xeon).", "r²SCAN single point (22 atoms, 150 k-points): 23 s on 16 vCPUs (Intel Xeon).", "Together these used 11 vCPU-minutes."]}}